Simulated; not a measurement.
{"step": "HCOOH* → COOH* + H*", "face": "Ru(10-15)", "about": "Part of a network of reactions for the thermal atomic layer deposition of Ru on itself. The slab was cut from the crystal at rev-vdW-DF2's lattice (a = 2.711, c = 4.276 Å), and is 7.2 Å thick, with its lowest 50% of atoms held. It has narrow (0001) terraces, between steps of both close-packed sorts. In rev-vdW-DF2's tests of this slab with Cl, CO and an adatom, a finer k-mesh than the energies' moved an energy of adsorption by up to 0.01 eV (0.6%), a wider cell (where the site was the same) by 0.01 eV (0.6%), and more held layers by 0.13 eV (7.0%), where the percentages are of those energies' mean size.", "method": "Plane-wave PAW DFT in our DFT code. rev-vdW-DF2 made the structures and vibrations, from starts that learned potentials proposed, and r²SCAN+rVV10, optB88-vdW and RPBE are single points on those structures. optB88-vdW is close kin to rev-vdW-DF2, so their agreement shows little, and RPBE has no dispersion, so it binds large fragments too weakly. A star marks what is adsorbed. Each fragment is alone in its cell on a clean face, where a film that grows is crowded and rough. Energies are electronic, with no zero-point energy unless they say so. The slab is Ru80, with its lowest 40 atoms held, in a cell of 1.35 nm² by 25 Å, with a dipole correction. Its k-mesh is 2×2 shifted for structures and 3×3 for energies, which are extrapolated from a Gaussian smearing of 0.2 eV. Each energy had a search for lower electronic states. rev-vdW-DF2's also tested for a magnet, and the other methods have spin only where it found one. Wavenumbers are with the slab held still, so by the reduced mass the stretch of a bond to one of its atoms is too low, by up to about half where that atom is much the lighter. Reactants and products are each at their lowest found, and apart, from runs that aren't among those timed here. Free molecules and solids were relaxed in rev-vdW-DF2 too, in cells and meshes of their own, and each method has one cutoff for them and the slab. Atoms count as bonded within 1.22 times the sum of their covalent radii plus 0.1 Å, and hollows of different stacking aren't told apart.", "search": "The learned potential PET-MAD began 18 scans and 40 guesses with the bonds half made, and refined the lowest, which it also tried at 24 other places. Another learned potential climbed from 32 copies of the lowest tops. DFT tried 4 of the lowest paths, and a lower one may exist. Moves between sites and conformers are taken to be faster than the step. One calculator jumped between all these structures, which is the likely cause of any warning on its trajectory's energy.", "known_errors": ["Against 15 barriers of small molecules on Ru, Rh, Ir and NiAl, derived from measurements (three are those of functionals that match molecular beams, one of them RPBE), the mean absolute error was 0.41 eV (46% of the mean size) in rev-vdW-DF2, 0.50 (55%) in r²SCAN+rVV10, 0.35 (39%) in optB88-vdW and 0.16 (18%) in RPBE. On average rev-vdW-DF2 put the 7 from the gas 0.56 eV (77%) too low, the 5 splittings on the surface 0.29 eV (31%) too low and the 3 recombinations 0.28 eV (22%) too high. In rev-vdW-DF2, 29 differences between them of over 0.2 eV (0.87 on average) were 58% off, and 86% had the right sign. So rev-vdW-DF2 missed our pass mark (0.2 eV and 25%, with differences under 50% off and 85% right in sign). RPBE met it. Trends between faces are barely tested. No measured case had a halogen, a precursor or a large ligand, or was on Mo or a silicide.", "A random 162 steps were searched again on PET-MAD alone, about three times as hard and from another seed. In rev-vdW-DF2 its top was over 0.1 eV lower (about 14% of a typical barrier) in 24, and that much higher in 11. Only 10 of the lower ones were converged saddles that lead to the products, and those were at most 0.5 eV lower.", "As a test of the program alone, VASP made r²SCAN+rVV10 single points on the same structures for 1099 steps of smaller fragments without spin. Its barriers differed from our DFT code's by a mean 0.004 eV (0.6% of their mean size), and by at most 0.03."], "outcome": "The top is a saddle that was converged on DFT's forces, with a negative curvature along its mode. DFT relaxations from its two sides gave the structures before and after it. Those could stop at 0.05 eV/Å, so either may be a shelf and no true minimum. The saddle's mode hardly changes the reacting C–H distance, so it's mainly another motion, such as a turn, a slide or an approach to the slab.", "top_above_the_reactants_eV": {"rev-vdW-DF2": 0.19, "r²SCAN+rVV10": 0.24, "optB88-vdW": 0.19, "RPBE": 0.16, "range": "0.08 eV, 41% of their mean size (0.05 eV without RPBE)"}, "top_above_the_free_molecule_eV": {"rev-vdW-DF2": -1.11, "r²SCAN+rVV10": -1.36, "optB88-vdW": -1.1, "RPBE": -0.37, "range": "0.99 eV, 101% of their mean size (0.26 eV without RPBE)", "signs": "agree"}, "reaction_energy_eV": {"rev-vdW-DF2": -0.53, "r²SCAN+rVV10": -0.54, "optB88-vdW": -0.53, "RPBE": -0.65, "range": "0.12 eV, 21% of their mean size (0.01 eV without RPBE)", "signs": "agree"}, "rates": {"about": "By transition-state theory, at kT/h over the highest in free energy of the top and the two sides, with no tunnelling, diffusion or count of equivalent paths. Where two fragments meet, a constant is per site, and is to be multiplied by both coverages. The adsorbate's atoms vibrate harmonically on a rigid slab, with imaginary modes and those under 50 cm⁻¹ raised to that, which understates the entropy of what is loosely bound.", "°C": [200, 300, 400], "forward": {"rev-vdW-DF2_zero_point_change_to_the_top_eV": -0.06, "rev-vdW-DF2_prefactor_over_the_top_at_300_°C_per_s": "1.1e+13", "log10_rate_constant_per_s": {"rev-vdW-DF2": [11.6, 11.9, 12.1], "r²SCAN+rVV10": [11.1, 11.5, 11.7], "optB88-vdW": [11.7, 11.9, 12.1], "RPBE": [12.0, 12.2, 12.4], "range": [0.9, 0.7, 0.7], "range_without_RPBE": [0.6, 0.4, 0.4]}}, "backward": {"rev-vdW-DF2_zero_point_change_to_the_top_eV": 0.06, "rev-vdW-DF2_prefactor_over_the_top_at_300_°C_per_s": "4.9e+12", "log10_rate_constant_per_s": {"rev-vdW-DF2": [4.3, 5.8, 6.8], "r²SCAN+rVV10": [3.7, 5.3, 6.4], "optB88-vdW": [4.4, 5.9, 6.9], "RPBE": [3.4, 5.1, 6.2], "range": [1.0, 0.8, 0.7], "range_without_RPBE": [0.7, 0.6, 0.5]}}, "from_the_gas": {"about": "Of an ideal gas that is trapped at every collision, and then either leaves or takes this step, on 15 sites a nm².", "collisions_per_site_and_s_at_10_Pa": [12000.0, 11000.0, 10000.0], "log10_chance_per_collision": {"rev-vdW-DF2": [0.0, 0.0, 0.0], "r²SCAN+rVV10": [0.0, 0.0, 0.0], "optB88-vdW": [0.0, 0.0, 0.0], "RPBE": [-0.3, -0.8, -1.1], "range": [0.3, 0.8, 1.1], "range_without_RPBE": [0.0, 0.0, 0.0]}}}, "in_rev-vdW-DF2": {"apart": {"HCOOH*": "O to 1 Ru (×2); C to 1 Ru", "H*": "H to 2 Ru", "COOH*": "O to 1 Ru; C to 1 Ru"}, "along_the_path": {"before": {"eV_against_the_top_on_the_structures_mesh": -0.13, "parting_C2–H3_Å": 1.1, "bonded": "O to 1 Ru (×2); C to 2 Ru"}, "top": {"eV_against_the_top_on_the_structures_mesh": 0.0, "parting_C2–H3_Å": 1.14, "bonded": "O to 1 Ru; C to 1 Ru"}, "after": {"eV_against_the_top_on_the_structures_mesh": -0.59, "parting_C2–H3_Å": 2.81, "bonded": "O to 1 Ru; C to 1 Ru; H to 3 Ru"}}, "at_the_top": {"bonds_to_the_slab_Å": {"O1–Ru(s)": [2.01], "C2–Ru(s)": [2.14]}, "own_bonds_Å": {"O1–C2": 1.31, "C2–H3": 1.14, "C2–O4": 1.36, "O4–H5": 0.98}, "bader_charge_e": -0.38, "bader_charges_e": {"O1": -1.04, "C2": 1.09, "H3": 0.06, "O4": -1.06, "H5": 0.56}, "work_function_eV": {"clean": 4.87, "with_it": 4.92}, "d_band_centre_of_the_bonded_atoms_when_clean_eV": -1.32, "largest_move_of_a_slab_atom_Å": 0.06, "wavenumbers_cm-1": "113i 74 87 167 181 340 396 620 769 1035 1160 1212 1310 2583 3507", "structure_Å": "O1 0.00 0.00 1.71; C2 -0.20 1.30 1.69; H3 0.64 1.96 2.08; O4 -1.40 1.77 2.14; H5 -2.10 1.12 1.88; Ru(s) 0.77 -0.39 -0.11; Ru(s) 0.48 2.26 -0.10"}}, "notes": ["No barrier was sought between the gas and its adsorbed state."], "run_times": ["a search for a fragment's poses with the learned potential PET-MAD (85 atoms): 499 s on 16 vCPUs (AMD EPYC).", "a search for a step's saddles with the learned potential PET-MAD (85 atoms): 2,050 s on 16 vCPUs (Intel Xeon).", "rev-vdW-DF2 search for a saddle and its ends in our DFT code, with the learned potential PET-MAD choosing the steps, 2 runs (85 atoms): 1,160 to 3,916 s each on 16 vCPUs (AMD EPYC, Intel Xeon).", "rev-vdW-DF2 relaxation of a slab in our DFT code (80 atoms): 45 s on 16 vCPUs (AMD EPYC).", "rev-vdW-DF2 single point on a slab in our DFT code, with a search for lower electronic states, 3 runs (80 to 85 atoms): 31 to 462 s each on 16 vCPUs (AMD EPYC).", "r²SCAN+rVV10 single point on a slab in our DFT code, with a search for lower electronic states, 2 runs (80 to 85 atoms): 170 to 283 s each on 16 vCPUs (AMD EPYC).", "optB88-vdW single point on a slab in our DFT code, with a search for lower electronic states, 2 runs (80 to 85 atoms): 45 to 172 s each on 16 vCPUs (AMD EPYC).", "RPBE single point on a slab in our DFT code, with a search for lower electronic states, 2 runs (80 to 85 atoms): 39 to 66 s each on 16 vCPUs (AMD EPYC).", "searches for saddles and their ends with a learned potential, and not DFT (85 atoms): 35 s on one shared H100.", "rev-vdW-DF2 force constants of an adsorbate by finite differences in our DFT code (85 atoms): 1,219 s on 16 vCPUs (Intel Xeon)."]}